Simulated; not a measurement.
{"formula": "Y3RhIr2Zn2In", "space_group": "Amm2", "property": "plasma frequency and Fermi velocity", "method": {"name": "r²SCAN", "program": "The DFT code and BoltzTraP2 26.3.1", "known_error": "In our tests on 28 metals, its plasma frequencies missed the measured ones by 13% in the median and were mostly too high, most of all in the magnets Fe and FeSn, at 1.7 and 2.6 times the measured."}, "notes": ["BoltzTraP2 interpolated the bands from 520 irreducible k-points. The sums over the Fermi surface are at 300 K, without spin–orbit coupling. The plasma frequency is Drude's, unscreened. All electrons are taken to have one mean free path λ, which isn't calculated. Correlations that make electrons heavier are left out."], "values": {"plasma_frequency_eV": 3.41, "rms_fermi_velocity_1e5_m_per_s": 3.84, "resistivity_times_mean_free_path_1e-16_ohm_m2": 17.7, "lowest_plasma_frequency_eV": 3.12, "highest_plasma_frequency_eV": 3.6, "resistivity_times_mean_free_path_along_best_axis_1e-16_ohm_m2": 14.6, "resistivity_times_mean_free_path_along_worst_axis_1e-16_ohm_m2": 22.2}, "structure": {"cell": {"a": 3.886, "b": 12.571, "c": 7.236}, "sites": [["Y", "2a", 0, 0, 0], ["Y", "4d", 0, 0.2084, 0.3983], ["Rh", "2a", 0, 0, 0.6135], ["Ir", "4e", 0.5, 0.1682, 0.1002], ["Zn", "4e", 0.5, 0.1272, 0.7276], ["In", "2b", 0.5, 0, 0.3573]], "relaxed_in": "r²SCAN", "starting_structure": "a calculated one from the Open Quantum Materials Database"}, "ground_state": {"method": "r²SCAN", "program": "dft", "energy_above_hull_meV_per_atom": 25, "magnetic_order": "none"}, "notes_on_the_results": {"notes": ["The plasma frequency is 3.60 eV along a, 3.50 along c and 3.12 along b, with a root mean square of 3.41. On their own k-mesh, these sums have 0.59 states per eV and atom at the Fermi level.", "The resistivity times λ is 14.6 × 10⁻¹⁶ Ω m² along a, 18.0 along c and 22.2 along b, with a harmonic mean of 17.7."]}, "run_times": {"this_property": ["r²SCAN single point with band energies (9 atoms, 240 k-points, bands at 80 k-points): 29 s on 4 vCPUs (Intel Xeon).", "r²SCAN single point with band energies, 4 runs (9 atoms, 240 k-points): from 25 s (bands at 320 k-points) to 41 s (bands at 520 k-points) on 16 vCPUs (Intel Xeon), summing to 2.1 min.", "BoltzTraP2, band interpolation and Boltzmann transport, 3 runs (9 atoms, 6 bands): from 4 s (80 irreducible k-points) to 6 s (520 irreducible k-points) on 4 vCPUs (AMD EPYC), summing to 14 s.", "Together these used 36 vCPU-minutes."]}}